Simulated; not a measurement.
{"formula": "HfZr3O8", "space_group": "I-42m", "property": "effective masses", "method": {"name": "r²SCAN without spin–orbit coupling or phonons, as the bare bands' conductivity masses, averaged over each edge's carriers at 300 K", "program": "The DFT code and BoltzTraP2 26.3.1", "known_error": "In our tests against HSE06 with spin–orbit coupling, r²SCAN's mean masses were 8% off for the electrons of 12 semiconductors and 13% off for the holes of nine, which were mostly too light."}, "notes": ["A carrier's mass is the harmonic mean over directions.", "The distance to the next band is the least at one k-point, among the states within 0.1 eV of the edge.", "Coordinates of k are in the reciprocal axes of the conventional cell.", "The remaining notes are on the crystal's structure and ground state.", "The gap in r²SCAN is typically 20 to 30% too narrow, by our tests."], "caution": "Some of these results are doubtful; see the notes after them.", "values": {"electron_mass_mₑ": 0.93, "electron_masses_by_direction_mₑ": {"in the ab plane": 0.71, "along c": 2.4}, "electron_density_of_states_mass_mₑ": 1.0, "effective_density_of_conduction_states_at_300_K_per_cm3": 2.6e+19, "conduction_bottom_at": "Γ", "distance_to_the_next_conduction_band_eV": 0.31, "hole_mass_mₑ": 1.9, "hole_masses_by_direction_mₑ": {"in the ab plane": 3.5, "along c": 0.99}, "hole_density_of_states_mass_mₑ": 8.7, "effective_density_of_valence_states_at_300_K_per_cm3": 6.5e+20, "valence_top_at": "near k = (0.47, 0, 0)", "distance_to_the_next_valence_band_eV": 0.0}, "structure": {"cell": {"a": 5.084, "c": 10.444}, "sites": [["Hf", "2a", 0, 0, 0], ["Zr", "2b", 0, 0, 0.5], ["Zr", "4d", 0, 0.5, 0.25], ["O", "8i", 0.2487, 0.2487, 0.098], ["O", "8i", 0.2501, 0.2501, 0.8487]], "relaxed_in": "r²SCAN", "starting_structure": "an ordered model of a disordered alloy, made by putting other elements into a structure from the Materials Project or the Crystallography Open Database and relaxing it with the learned potential PET-OMat"}, "ground_state": {"method": "r²SCAN", "program": "dft", "energy_above_hull_meV_per_atom": 32, "magnetic_order": "none"}, "notes_on_the_results": {"notes": ["HSE06 puts the valence top at zone-boundary point k = (0, 0, 1), so the holes' masses may differ from these."]}, "run_times": {"this_property": ["r²SCAN single point with band energies, 2 runs (12 atoms, 75 k-points): 6 s (bands at 1 k-point) and 10 s (bands at 48 k-points) on 4 vCPUs (AMD EPYC).", "r²SCAN single point with band energies, 4 runs (12 atoms, 75 k-points): from 8 s (bands at 252 k-points) to 16 s (bands at 269 k-points) on 16 vCPUs (AMD EPYC), summing to 50 s.", "BoltzTraP2, band interpolation and Boltzmann transport (12 atoms, 8 bands, 529 irreducible k-points): 9 s on 4 vCPUs (Intel Xeon).", "Together these used 15 vCPU-minutes."]}}